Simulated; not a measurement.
{"material": "amorphous Ge₂₆Si₇Te₆₇", "nominal_atomic_percent": {"Ge": 26.0, "Si": 7.0, "Te": 67.0}, "how_its_cells_were_made": "A learned potential (a NEP) cooled 6 melts of about 100 atoms (starting temperature 1200 K) at 0.7 K/ps, under 0.3 GPa, and another, PET-MAD, annealed them. VASP, in r²SCAN+rVV10 without spin, then relaxed each glass's atoms and volume at 0 K. The melts were cooled under a load, which was chosen to bring six trial glasses near their measured densities. So fast a quench leaves more disorder than a real glass has, and the composition may really crystallise or unmix.", "cell": "Number 4 of 6. One cell's values scatter about the glass's.", "atoms_in_the_cell": {"Ge": 26, "Si": 7, "Te": 67}, "structure": {"method": "A learned potential's quench, last relaxed in r²SCAN+rVV10 by our DFT code.", "cubic_cell_side_angstrom": 15.234, "positions_angstrom": {"Ge": [[2.99, 12.86, 3.4], [1.0, 10.04, 8.06], [5.55, 14.21, 9.38], [4.31, 8.65, 6.51], [8.61, 12.36, 15.09], [15.11, 10.72, 12.13], [8.61, 7.1, 12.34], [8.58, 7.74, 4.4], [9.84, 9.18, 9.35], [4.33, 1.79, 3.07], [0.58, 11.15, 0.54], [7.69, 4.38, 4.47], [11.26, 14.06, 3.73], [2.17, 3.21, 13.01], [11.13, 3.23, 6.07], [3.68, 3.83, 6.88], [3.04, 0.29, 11.75], [10.53, 10.49, 2.16], [7.8, 6.6, 0.92], [1.75, 5.97, 7.08], [0.84, 7.71, 10.4], [2.89, 3.67, 0.23], [13.59, 7.86, 14.37], [11.66, 1.01, 2.5], [1.52, 4.41, 10.89], [9.5, 7.61, 14.61]], "Si": [[11.17, 14.95, 10.62], [6.32, 5.4, 14.68], [5.82, 13.02, 12.84], [11.74, 0.88, 14.27], [5.97, 1.24, 6.35], [12.67, 15.14, 7.11], [14.84, 3.18, 6.97]], "Te": [[13.07, 9.1, 12.14], [10.32, 10.12, 14.78], [6.13, 6.78, 6.94], [0.72, 1.09, 12.69], [2.72, 6.25, 0.84], [3.47, 9.71, 8.78], [8.55, 10.05, 5.94], [6.96, 0.83, 10.61], [0.56, 4.54, 5.12], [10.34, 0.81, 6.68], [10.13, 1.99, 10.99], [1.4, 2.75, 8.78], [12.26, 2.78, 12.69], [13.63, 0.71, 0.75], [3.02, 14.66, 9.29], [1.92, 9.18, 12.71], [14.6, 0.91, 5.88], [7.52, 1.78, 4.37], [3.93, 10.43, 3.03], [4.91, 14.39, 2.63], [3.51, 13.7, 13.5], [9.14, 4.86, 2.32], [2.51, 7.58, 5.03], [6.61, 14.12, 6.98], [2.26, 13.26, 5.9], [14.8, 12.59, 13.89], [7.61, 14.79, 13.05], [6.34, 11.19, 14.46], [5.21, 5.3, 4.63], [4.36, 6.82, 13.89], [12.09, 12.53, 1.77], [9.78, 1.09, 0.64], [11.66, 13.96, 12.9], [7.25, 9.06, 8.75], [10.4, 6.91, 10.5], [1.87, 2.09, 1.95], [4.43, 2.49, 11.91], [15.09, 11.72, 9.71], [12.5, 12.99, 5.76], [14.4, 5.68, 11.16], [11.08, 8.36, 3.42], [9.33, 5.06, 6.42], [5.49, 3.27, 0.45], [10.24, 11.18, 11.0], [14.88, 7.79, 7.91], [5.4, 10.74, 5.34], [6.61, 8.54, 11.55], [11.68, 6.15, 14.86], [12.73, 4.08, 7.99], [6.83, 8.47, 2.37], [12.19, 3.31, 3.67], [14.42, 3.76, 15.08], [3.1, 6.31, 10.17], [11.02, 9.26, 7.07], [14.25, 9.16, 1.3], [0.56, 11.11, 5.75], [6.06, 11.97, 10.56], [2.95, 10.4, 15.13], [8.67, 13.91, 3.84], [0.57, 12.95, 2.42], [5.96, 2.93, 8.17], [7.81, 4.64, 12.8], [13.44, 15.17, 9.49], [8.11, 11.53, 2.51], [9.62, 13.36, 9.37], [3.5, 1.35, 5.65], [0.28, 6.01, 13.84]]}}, "density": {"method": "The volume that VASP's r²SCAN+rVV10 gave after the learned potential's quench.", "known_error": "It was about 4% under the measured density in 32 chalcogenide glasses and films.", "g_per_cm3": 4.99}, "thermal_conductivity": {"method": "Calculated by the harmonic theory of Allen and Feldman, in r²SCAN+rVV10 without spin, by our plane-wave PAW DFT code. That relaxed the cell's atoms again at its volume, to 0.003 eV/Å, and found its force constants by perturbation theory, at 300 eV and Γ. They were interpolated to 4×4×4 wavevectors, with the long-ranged forces of the Born charges. A mode's diffusivity sums its couplings to the others by the heat flux, and we gave that sum's delta function a Gaussian's standard deviation of 0.29 meV, which is four spacings of the lower half of the modes. The modes have Bose–Einstein statistics, and the structure is frozen at every temperature. Anharmonicity, the long free paths of sound waves, any electrons' heat and a film's interfaces are left out.", "known_error": "It usually reads low, and it failed its check on changes. For about 35 chalcogenide glasses and films at room temperature, it gave a median of about 0.75 of the measured value, and 0.6 to 1.15 for eight in ten. Most bulk selenides read about 0.7, as did Ge₂Sb₂Te₅, the best-measured film, while one laboratory's films and two Te-rich glasses mostly read high. It followed the changes among bulk Ge–Ga–Se glasses, but among like tellurides it did worse than assuming none. Other temperatures are unchecked, and many such glasses soften or crystallise below 600 K.", "at_300_k_w_per_m_k": 0.124, "along_x_y_and_z_at_300_k_w_per_m_k": [0.108, 0.127, 0.138], "by_temperature_w_per_m_k": {"100 K": 0.117, "150 K": 0.121, "200 K": 0.123, "250 K": 0.124, "300 K": 0.124, "400 K": 0.125, "500 K": 0.125, "600 K": 0.125}}, "dielectric_response": {"method": "Perturbation theory in r²SCAN+rVV10 by our DFT code, on one shifted k-point, with the ions' part from the harmonic modes at Γ. One soft mode can dominate that part in a cell.", "known_error": "These weren't checked against measurements, and defect levels in a quenched cell's gap can inflate them. In 99 chalcogenide cells the electronic constant was a median 6% above that of a method in VASP, and the static one 9%. In this cell, the program warned that the k-points may be too few for this response.", "electronic_dielectric_constant": 12.9, "static_dielectric_constant": 20.9, "mean_born_charges_e": {"Ge": 1.97, "Si": 2.04, "Te": -0.98}}, "run_times": ["r²SCAN+rVV10 relaxation, perturbation theory with a field and Allen–Feldman sums in our DFT code (100 atoms): 3,165 s on 16 vCPUs (AMD EPYC)."]}